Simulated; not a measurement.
{"formula": "Li2PdP2O7", "space_group": "Imma", "property": "band gap under pressure", "method": {"name": "r²SCAN, from cells of slightly less and more volume with the shape and atoms relaxed, at 0 K", "program": "dft", "known_error": "In our tests of r²SCAN on nine mostly stiff crystals without moments, the gap's dE/d ln V was on average 1.0 eV from the measured one and its dE/dP 7 meV per GPa, though a soft crystal's error per GPa can be many times that."}, "notes": ["The remaining notes are on the crystal's structure and ground state.", "A real form can lie above another if it is made at high pressure or temperature. DFT can also misrank two forms, as r²SCAN puts rutile above anatase, and hcp Co above bcc.", "In our tests on compounds of Rh, Ir, Pd, Pt or Au with oxygen or a halogen, the gap in r²SCAN was typically 30 to 50% narrower than HSE06's, which may itself be too wide."], "caution": "Some of these results are doubtful; see the notes after them.", "values": {"gap_slope_with_pressure_meV_per_GPa": -31.1, "gap_slope_with_log_volume_eV": 0.85, "least_direct_gap_slope_with_log_volume_eV": 0.68, "hydrostatic_bulk_modulus_GPa": 27.3}, "structure": {"cell": {"a": 6.39, "b": 13.036, "c": 7.176}, "sites": [["Li", "8g", 0.25, 0.0212, 0.25], ["Pd", "4c", 0.25, 0.25, 0.25], ["P", "8h", 0, 0.1399, 0.5549], ["O", "4e", 0, 0.25, 0.6555], ["O", "8h", 0, 0.0585, 0.7019], ["O", "16j", 0.2003, 0.1352, 0.4352]], "relaxed_in": "r²SCAN", "starting_structure": "a measured one from the Crystallography Open Database"}, "ground_state": {"method": "r²SCAN", "program": "dft", "energy_above_hull_meV_per_atom": 7, "band_gap_eV": 1.3, "magnetic_order": "none"}, "notes_on_the_results": {"notes": ["With 2% less and more volume (steps of 0.02 in ln V), and the shape and atoms relaxed, the pressure changes by +0.57 and −0.52 GPa, which is a bulk modulus of 27.3 GPa. Each 1% of volume changes a by 0.29%, b by 0.08% and c by 0.63%.", "The r²SCAN gap changes by −17 meV when squeezed and by +17 meV when stretched, so dE/d ln V is 0.85 eV and dE/dP is −31.1 meV per GPa.", "The least direct gap changes by −13 meV when squeezed and by +14 meV when stretched, so its dE/d ln V is 0.68 eV and its dE/dP is −24.7 meV per GPa.", "A slope of under 1 eV in the volume is within the method's error, so even its sign is unsure.", "The remaining notes are on the crystal's structure and ground state.", "The crystal's relaxation moved far from the starting structure.", "Its volume ends 9% larger and its cell's c ends 23% longer than in the measured structure from which it began, which is beyond the usual error.", "The crystal lies 7 meV per atom above another structure of this formula, one built by analogy with a form of Na₂PdP₂O₇, in space group Imma too but with its atoms arranged differently."]}, "run_times": {"this_property": ["r²SCAN relaxation in a fixed cell, 8 runs (24 atoms, 128 k-points): from 12 s (2 steps) to 24 s (6 steps) on 16 vCPUs (AMD EPYC), summing to 2.1 min.", "r²SCAN single point with band energies, 3 runs (24 atoms, 32 k-points, bands at 37 k-points): 8 to 11 s each on 16 vCPUs (AMD EPYC), summing to 28 s.", "Together these used 41 vCPU-minutes."]}}